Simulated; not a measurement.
{"formula": "ZnCr2TiO6", "space_group": "R3", "property": "magnetic ground state among collinear orders", "method": {"name": "r²SCAN+U (U = 1 eV on Cr and 1.4 eV on Ti)", "program": "dft", "known_error": "On oxides and halides with a U in our tests, it told rightly whether a magnet has a net moment or is an antiferromagnet in 158 of 184, missed measured ordered moments by 0.3 μB on average, and gave an order to 10 of 11 that really have none. Its competing phases and elements may have used any of our builds. Put on one zero, their energies agreed within 0.13 meV per atom in nine of ten, but about one magnetic run in fifty ended in another state."}, "notes": ["The moments are spins alone, and a site's is that within a sphere whose radius is about 0.4 of its atom's shortest bond.", "A label such as Cr1 counts that element's sites, in the structure's order.", "In our tests on oxides, the gap in r²SCAN with a U missed measured ones by 0.5 eV on average, and was about as often too wide as too narrow."], "caution": "Some of these results are doubtful; see the notes after them.", "structure": {"cell": {"a": 5.045, "c": 13.645}, "sites": [["Zn", "3a", 0, 0, 0], ["Cr", "3a", 0, 0, 0.2161], ["Cr", "3a", 0, 0, 0.7173], ["Ti", "3a", 0, 0, 0.5135], ["O", "9b", -0.0013, 0.3151, 0.1249], ["O", "9b", 0.0484, 0.6854, 0.2863]], "relaxed_in": "r²SCAN+U (U = 1 eV on Cr and 1.4 eV on Ti)", "starting_structure": "a calculated one from the Alexandria database"}, "values": {"magnetic_order": "ferromagnetic", "kind_of_order_is_decided_in_this_method": true, "net_moment_μB_per_formula_unit": 6.0, "magnetisation_T": 0.7, "site_moments_μB": {"Cr1": 2.43, "Cr2": 2.47, "Ti": 0.05}, "list_of_orders": [{"order": "parallel spins", "energy_meV_per_magnetic_atom": 0}, {"order": "spins opposed in 1/6 of the Cr1–Cr2 pairs at 3.69 Å and 1/6 at 3.71 Å", "energy_meV_per_magnetic_atom": 1.8}, {"order": "spins opposed in none of the Cr1–Cr2 pairs at 3.69 Å and all at 3.71 Å", "energy_meV_per_magnetic_atom": 2.6}, {"order": "spins opposed in 1/3 of the Cr1–Cr2 pairs at 3.69 Å and 1/3 at 3.71 Å", "energy_meV_per_magnetic_atom": 3.6}, {"order": "spins opposed in all of the Cr1–Cr2 pairs at 3.69 Å and none at 3.71 Å", "energy_meV_per_magnetic_atom": 6.1}]}, "ground_state": {"method": "r²SCAN+U", "program": "dft", "energy_above_hull_meV_per_atom": 70}, "notes_on_the_results": {"notes": ["By their coarse meshes of k-points, the list's energies can be several meV off.", "This is the lowest state found from ten collinear starts. The list's distances and energies, per Cr, are from rougher runs with fewer k-points, on the structure relaxed from parallel spins. With the full k-points, and relaxed only where that promised a gain, the best other state of short period (spins opposed in 1/3 of the pairs at 3.69 Å and 1/3 at 3.71 Å) lies 3.6 meV per Cr higher. An order that turns over less often, as with two layers up and two down, or unevenly, as with one spin in four, lies closer to parallel spins, at +1.6 meV per Cr with the full k-points, but isn't counted as the best other state. At least one more order whose period is longer than the shortest in its direction lies closer too, and isn't counted either. The list leaves out further states, from +4.9 up."]}}